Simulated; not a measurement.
{"formula": "MgHgSe2", "space_group": "Cm", "property": "band gap", "method": {"name": "HSE06, without phonons or spin–orbit coupling, but for the values that name the coupling", "program": "dft", "known_error": "In our tests on 150 semiconductors to which it gave 1 to 4 eV, HSE06 missed the measured gap by 0.3 eV on average, and was up to about 1 eV too narrow in ionic ones."}, "notes": ["The change that spin–orbit coupling makes to the gap is from HSE06 made self-consistent with it.", "In our tests on 16 gaps under 4 eV, HSE06 with the coupling was 0.2 eV narrower than measured on average, and it can be 1 eV narrower in an ionic crystal."], "structure": {"cell": {"a": 14.17, "b": 4.289, "c": 7.339, "beta": 100.29}, "sites": [["Mg", "2a", 0, 0, 0], ["Mg", "2a", 0.2525, 0, 0.7483], ["Hg", "2a", 0.5027, 0, 0.5032], ["Hg", "2a", 0.75, 0, 0.2372], ["Se", "2a", 0.0693, 0, 0.7], ["Se", "2a", 0.3118, 0, 0.4379], ["Se", "2a", 0.5585, 0, 0.1754], ["Se", "2a", 0.8164, 0, 0.9197]], "relaxed_in": "r²SCAN+rVV10", "starting_structure": "a calculated one from the Alexandria database"}, "values": {"band_gap_eV": 1.5, "gap_type": "direct", "valence_top_at": "Γ", "conduction_bottom_at": "Γ", "least_direct_gap_eV": 1.5, "band_gap_with_spin_orbit_eV": 1.41, "least_direct_gap_with_spin_orbit_eV": 1.41}, "ground_state": {"method": "r²SCAN+rVV10", "program": "dft", "energy_above_hull_meV_per_atom": 35, "band_gap_eV": 1.03, "band_gap_with_spin_orbit_eV": 0.96, "magnetic_order": "none"}, "run_times": {"this_property": ["HSE06 single point with band energies (8 atoms, 80 k-points, bands at 2 k-points): 48 s on 16 vCPUs (AMD EPYC).", "HSE06 single point (8 atoms, 16 k-points): 10 s on 16 vCPUs (AMD EPYC).", "HSE06+SOC single point (8 atoms, 16 k-points): 57 s on 16 vCPUs (AMD EPYC).", "Together these used 31 vCPU-minutes."]}}